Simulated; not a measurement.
{"formula": "CaInGaSn", "space_group": "Pmmm", "property": "Mössbauer parameters", "of": {"nucleus": "119Sn"}, "method": {"name": "r²SCAN", "program": "dft", "known_error": "In our tests its isomer shifts missed 27 measured ones by 0.12 mm/s on average, and its splittings were typically a quarter off, and too large for tin(II)."}, "notes": ["The parameters are for atoms at rest. Velocities are for the γ ray of 23.87 keV. The splitting has the sign of eQVzz, for the excited level's tabulated quadrupole moment Q of −132 mb (Stone, IAEA, INDC(NDS)-0833, 2021).", "The isomer shift is against CaSnO₃ or SnO₂, from the density at the nucleus by a straight line that is fitted to the measured shifts of 27 sites. How well it ranks similar crystals hasn't been tested.", "Spin–orbit coupling is left out, which can move the gradients at and beside In and Sn. In our tests it moved some heavy elements' by next to nothing, and Bi's in Bi₂Se₃ by over half.", "The remaining notes are on the crystal's structure and ground state.", "r²SCAN puts grey tin, the reference for Sn, about 0.1 eV per atom too far below white tin, the metal (against the real difference in Mehl et al., arXiv:2010.07168). So a metal's formation energy can be about 0.1 eV too high for each Sn atom, as our fit to measured intermetallics also finds, with a wide scatter. That changes its energy above the hull only where elemental Sn is a competing phase."], "values": {"sites": {"Sn": {"isomer_shift_mm_per_s": 2.34, "quadrupole_splitting_mm_per_s": -1.23, "Vzz_1e21_V_per_m2": 14.6, "asymmetry": 0.24, "Vzz_axis": "along b"}}}, "structure": {"cell": {"a": 4.425, "b": 4.627, "c": 4.733}, "sites": [["Ca", "1a", 0, 0, 0], ["In", "1g", 0, 0.5, 0.5], ["Ga", "1f", 0.5, 0.5, 0], ["Sn", "1d", 0.5, 0, 0.5]], "relaxed_in": "r²SCAN", "starting_structure": "a calculated one from the Alexandria database"}, "ground_state": {"method": "r²SCAN", "program": "dft", "energy_above_hull_meV_per_atom": 109, "magnetic_order": "none"}, "notes_on_the_results": {"notes": ["By Löwdin's projections, Sn's valence shell holds 1.42 s and 2.61 p electrons, of which the p orbital along the axis of Vzz holds 0.74 electrons, and the two across it 0.94 each on average. These counts move charge from anions to cations, so they compare only between sites with like neighbours, and to about 0.03 electron. In our tests an imbalance of under 0.2 electron followed the gradient poorly. In a few test crystals an s electron was worth about +3.6 mm/s of shift, and a p electron −0.4."]}, "run_times": {"this_property": ["r²SCAN single point with electric field gradients, 2 runs (4 atoms): 15 s (4,056 k-points) and 28 s (10,404 k-points) on 16 vCPUs (AMD EPYC).", "r²SCAN single point (4 atoms, 2,178 k-points): 35 s on 4 vCPUs (AMD EPYC).", "Together these used 14 vCPU-minutes."]}}